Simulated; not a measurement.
{"formula": "Tl3S5", "space_group": "P-1", "property": "electric field gradients and quadrupole couplings", "method": {"name": "r²SCAN+rVV10", "program": "dft", "known_error": "In our tests on 74 crystals, 83 quadrupole couplings of various elements lay typically 10% from the measured ones, and within 25% four times in five, though small ones can be far off."}, "notes": ["The gradients are for atoms at rest. Vzz is the tensor's principal value of largest size. A coupling is the size of eQVzz/h, for the isotope's tabulated quadrupole moment Q (Stone, IAEA, INDC(NDS)-0833, 2021). A site's number counts its element's sites in the structure's order.", "Spin–orbit coupling is left out, which can move the gradients at and beside Tl. In our tests it moved some heavy elements' by next to nothing, and Bi's in Bi₂Se₃ by over half.", "We haven't compared a gradient at Tl1, Tl2 and Tl3 with measurement, so the known error doesn't cover it.", "The remaining notes are on the crystal's structure and ground state.", "Without spin–orbit coupling, a narrow gap in r²SCAN+rVV10 of a compound of Sb, Te, Hg or Tl can be too wide as well as too narrow."], "structure": {"cell": {"a": 6.206, "b": 7.258, "c": 10.091, "alpha": 84.3, "beta": 80.07, "gamma": 70.59}, "sites": [["Tl", "2i", 0.0505, 0.2334, 0.4329], ["Tl", "2i", 0.2492, 0.7143, 0.9159], ["Tl", "2i", 0.3065, 0.1956, 0.7446], ["S", "2i", 0.1718, 0.4269, 0.1624], ["S", "2i", 0.2021, 0.9459, 0.1987], ["S", "2i", 0.2962, 0.1605, 0.0715], ["S", "2i", 0.4391, 0.8312, 0.5649], ["S", "2i", 0.4667, 0.4673, 0.4049]], "relaxed_in": "r²SCAN+rVV10", "starting_structure": "a calculated one from the Alexandria database"}, "values": {"sites": {"Tl1": {"Vzz_1e21_V_per_m2": -9.65, "asymmetry": 0.73}, "Tl2": {"Vzz_1e21_V_per_m2": -5.18, "asymmetry": 0.74}, "Tl3": {"Vzz_1e21_V_per_m2": -10.6, "asymmetry": 0.65}, "S1": {"Vzz_1e21_V_per_m2": 23.7, "asymmetry": 0.27, "Vzz_axis": "towards a neighbouring S", "isotope": "33S", "quadrupole_coupling_size_MHz": 39.7, "highest_NQR_line_MHz": 20.1}, "S2": {"Vzz_1e21_V_per_m2": 24.5, "asymmetry": 0.06, "Vzz_axis": "towards a neighbouring S", "isotope": "33S", "quadrupole_coupling_size_MHz": 41.1, "highest_NQR_line_MHz": 20.6}, "S3": {"Vzz_1e21_V_per_m2": -25.3, "asymmetry": 0.57, "Vzz_axis": "at 90° to its shortest bond (to S)", "isotope": "33S", "quadrupole_coupling_size_MHz": 42.5, "highest_NQR_line_MHz": 22.4}, "S4": {"Vzz_1e21_V_per_m2": 25.6, "asymmetry": 0.03, "Vzz_axis": "towards a neighbouring S", "isotope": "33S", "quadrupole_coupling_size_MHz": 42.9, "highest_NQR_line_MHz": 21.4}, "S5": {"Vzz_1e21_V_per_m2": -26.3, "asymmetry": 0.47, "Vzz_axis": "at 90° to its shortest bond (to S)", "isotope": "33S", "quadrupole_coupling_size_MHz": 44.1, "highest_NQR_line_MHz": 22.8}}}, "ground_state": {"method": "r²SCAN+rVV10", "program": "dft", "energy_above_hull_meV_per_atom": 44, "magnetic_order": "none"}, "notes_on_the_results": {"notes": ["By Löwdin's projections, S3's p orbital along the axis of Vzz holds 1.77 electrons, and the two across it 1.15 each on average; S4's p orbital along the axis of Vzz holds 1.02 electrons, and the two across it 1.68 each on average; S5's p orbital along the axis of Vzz holds 1.80 electrons, and the two across it 1.14 each on average. These counts move charge from anions to cations, so they compare only between sites with like neighbours, and to about 0.03 electron. In our tests such counts followed large changes of a gradient, but not always those of about 10%."]}, "run_times": {"this_property": ["r²SCAN+rVV10 single point with electric field gradients (16 atoms, 90 k-points): 18 s on 16 vCPUs (Intel Xeon).", "r²SCAN+rVV10 single point (16 atoms, 90 k-points): 31 s on 16 vCPUs (Intel Xeon).", "Together these used 13 vCPU-minutes."]}}